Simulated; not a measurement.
{"molecule": "AlH(SiMe3)", "what": "The cross section and rate for the ionisation of hydrido(trimethylsilyl)aluminium by electrons, with its polarisability, in the gas", "formula": "C3H10AlSi", "ligands": {"SiMe3": "trimethylsilyl"}, "about": "Each species is calculated as one molecule in vacuum, in its lowest form found. Molecules are chosen to fill series, and some have never been made.", "series": ["The ions of MH(SiMe3), in the gas", "The ions of Al(SiMe3)X, in the gas", "The ions of AlHX, in the gas"], "method": {"structure": "The lowest form found of the neutral, a doublet, from starts that the learned potential OrbMol-v2 proposed. It was relaxed in ωB97X-D3(BJ), in PySCF.", "cross_section": "The binary-encounter-Bethe (BEB) model of Kim and Rudd (Phys. Rev. A 50, 3954), a formula with no fitted constant, on the binding and kinetic energies of Hartree–Fock orbitals from PySCF 2.15.1. Those are in def2-TZVP. The level with the largest share (96%) of the orbital that ωB97X-D3(BJ)'s ion lacks is moved to ωB97M-V's vertical ionisation energy, as is any that lies above that, and the others keep Hartree–Fock's energies, which are often too deep. The rates depend strongly on those levels, so they're rougher than the peak. It's the total over all the ions that a collision gives, but leaves out excitation followed by autoionisation. Orbitals of like energies are listed together. Atoms beyond Ne have that basis uncontracted, and SBKJC core potentials, after Huo and Kim (Chem. Phys. Lett. 319, 576). Ionisation from those cores is left out.", "on_G₀W₀'s_levels": "The same sum, on ωB97X-D3(BJ)'s orbitals in that basis, with their binding energies from PySCF's G₀W₀ (density-fitted, by analytic continuation), and with no level moved. Each estimates a band of the photoelectron spectrum, without spin–orbit coupling, though beyond about 20 eV a real band often breaks up into satellites. Levels that DFT puts deeper than 40 eV only keep DFT's energies, and are marked so. A level's make-up is Löwdin's, in the free atoms' orbitals. Each spin has levels of its own, which only roughly stand for the ion's multiplets.", "dipole_and_polarisability": "ωB97M-V without its VV10 term, in PySCF, with all electrons in x2c-TZVPPall and diffuse functions. The polarisability is the electronic part alone, from the dipole in small static fields."}, "checks_against_measurements": ["On 13 measured peak cross sections of main-group molecules (etchants, CO2 and halides of Si, Ga, Ge and Sn), BEB on Hartree–Fock's levels is off by a mean of 1.54 Å² (20.6%), and it misses the limits that were set beforehand (20% in values, 50% in their differences, and 85% of those with the right sign). Its mean signed error is -9.8%, and its largest is 3.71 Å². Its differences between related molecules are 38% off, and 10 of the 11 that are clearly not zero have the right sign. On those 13, BEB on G₀W₀'s levels is off by 22.7%, and misses the limits too. On 7 more (alcohols, oxides of nitrogen and C2H2), which are too few to judge, the two are off by 12.5% and 20.6%, or 16.1% and 19.5% with a rough value for SiMe4.", "The rates, and the cross sections away from the peak, aren't checked.", "On 240 measured photoelectron bands up to 20 eV, of 50 small closed-shell molecules with no metal (matched in order), G₀W₀ is off by a mean of 0.24 eV (1.6%) and at most 1.0 eV, which passes the limit of 3% that was set beforehand. On 58 measured first bands of closed shells, many with heavy atoms, G₀W₀ is off by a mean of 0.15 eV (1.3%) and at most 0.5 eV, which passes the limit of 3% that was set beforehand. Radicals' aren't checked.", "On 16 measured polarisabilities (of hydrides, halides, three metallocenes and OsO4), ωB97M-V is off by a mean of 0.31 Å³ (3.6%), which passes the limit of 6% that was set beforehand, as do its trends. It had no case like this one, so this counts as unchecked."], "vertical_ionisation_energy_eV": {"ωB97M-V": 6.65, "PBE0-D3(BJ)": 6.84, "r²SCAN-D4": 6.89, "B2GP-PLYP-D3(BJ)": 6.75, "CCSD(T)": 6.8}, "Hartree–Fock_orbitals_[binding_eV,kinetic_eV,electrons]": [[7.4, 11.1, 1, "moved to the ionisation energy"], [9.3, 15.4, 1], [9.9, 15.1, 1], [11.7, 28.0, 4], [13.1, 11.2, 1], [13.9, 11.8, 1], [14.6, 26.0, 5], [14.7, 25.6, 1], [15.2, 23.9, 4], [15.6, 21.7, 2], [17.2, 17.1, 2], [25.0, 33.0, 4], [26.2, 28.3, 2], [304.8, 435.9, 6]], "BEB_cross_section_Å²": {"8 eV": 0.434, "10 eV": 1.1, "12 eV": 2.03, "15 eV": 3.84, "20 eV": 7.86, "30 eV": 12.9, "50 eV": 16.2, "70 eV": 16.4, "100 eV": 15.4, "200 eV": 11.6, "500 eV": 6.5, "1000 eV": 3.87}, "its_peak": {"eV": 62, "Å²": 16.5}, "BEB_rate_coefficient_for_Maxwellian_electrons_m³_per_s": {"kT = 2 eV": {"value": 1.4e-15, "with_the_methods'_highest_and_lowest_ionisation_energies": [1.2e-15, 1.4e-15]}, "kT = 3 eV": {"value": 6.9e-15, "with_the_methods'_highest_and_lowest_ionisation_energies": [6.4e-15, 6.9e-15]}, "kT = 5 eV": {"value": 3.2e-14, "with_the_methods'_highest_and_lowest_ionisation_energies": [3.1e-14, 3.2e-14]}, "kT = 10 eV": {"value": 1.4e-13, "with_the_methods'_highest_and_lowest_ionisation_energies": [1.3e-13, 1.4e-13]}}, "on_G₀W₀'s_levels": {"G₀W₀_levels_[binding_eV,kinetic_eV,electrons,make-up]": [[7.1, 11.3, 1, "62% Al 3p"], [9.1, 15.9, 1, "27% Si 3p, 26% Al 3p"], [9.6, 15.7, 1, "29% H 1s, 26% Al 3p"], [11.0, 28.6, 4, "68% C 2p"], [12.6, 11.8, 1, "44% H 1s, 35% Al 3s"], [13.1, 12.5, 1, "40% H 1s, 38% Al 3s"], [13.7, 26.6, 5, "59% C 2p, 39% H 1s"], [13.9, 26.1, 1, "59% C 2p, 38% H 1s"], [14.4, 23.7, 5, "58% C 2p, 33% H 1s"], [14.7, 21.3, 1, "53% C 2p, 30% H 1s"], [15.7, 17.1, 2, "45% C 2p, 27% Si 3s"], [22.0, 33.9, 4, "52% C 2s, 37% H 1s"], [22.9, 28.3, 2, "48% C 2s, 32% H 1s"], [279.0, 435.5, 6, "99% C 1s", "DFT's"]], "BEB_cross_section_Å²": {"8 eV": 0.233, "10 eV": 0.906, "12 eV": 2.01, "15 eV": 4.28, "20 eV": 8.8, "30 eV": 14.3, "50 eV": 17.8, "70 eV": 17.9, "100 eV": 16.7, "200 eV": 12.4, "500 eV": 6.97, "1000 eV": 4.14}, "its_peak": {"eV": 60, "Å²": 18.0}, "BEB_rate_coefficient_for_Maxwellian_electrons_m³_per_s": {"kT = 2 eV": 1.2e-15, "kT = 3 eV": 6.8e-15, "kT = 5 eV": 3.5e-14, "kT = 10 eV": 1.5e-13}, "agreement": "Its first level, at 7.12 eV, is 7% above ωB97M-V's vertical ionisation energy. Its peak is 9% above that on Hartree–Fock's levels, and its rate at kT = 3 eV is 1% below theirs."}, "in_ωB97M-V": {"dipole_moment_D": 1.06, "mean_polarisability_Å³": 17.1}, "atoms_in_ωB97X-D3(BJ)_Å": "Al 0.000 0.000 0.000; H 0.350 1.050 1.171; C 1.967 1.319 -2.673; Si 1.643 -0.323 -1.809; C 3.259 -0.949 -1.070; C 1.038 -1.567 -3.081; H 2.351 2.074 -1.970; H 1.052 1.721 -3.137; H 2.717 1.186 -3.471; H 3.669 -0.237 -0.336; H 4.011 -1.086 -1.866; H 3.126 -1.919 -0.565; H 0.851 -2.550 -2.620; H 0.099 -1.235 -3.550; H 1.787 -1.703 -3.879", "run_times": ["ωB97X-D3(BJ) relaxations of a neutral species, with its vibrations, and its single points in four functionals and with spin–orbit coupling, and its ions at that structure, its Hartree–Fock orbitals and its dipole in small fields, in PySCF (15 atoms): 815 s on 4 vCPUs (Intel Xeon).", "ωB97X-D3(BJ) single points of a neutral and its cation, with the neutral's Hartree–Fock orbitals and G0W0 levels, in PySCF (15 atoms): 139 s on 4 vCPUs (Intel Xeon)."]}